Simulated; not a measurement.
{"material": "A free film of polar orthorhombic (Pca2₁) ZrO2 with (011) faces, 8 layers of cations thick, at its crystal's own lattice, with 2 × (H2O taken up) on each face of the cell, with 1 × (H⁺ taken off on the polarisation's positive face and H⁺ added on its negative one) in the cell", "series": ["A free film of polar orthorhombic (Pca2₁) ZrO2 with (011) faces, 8 layers of cations thick, at its crystal's own lattice, with n × (H2O taken up) on each face of the cell, with 1 × (H⁺ taken off on the polarisation's positive face and H⁺ added on its negative one) in the cell. What changes is the number n.", "A free film of polar orthorhombic (Pca2₁) ZrO2 with (011) faces, 8 layers of cations thick, at its crystal's own lattice, with 2 × (H2O taken up) on each face of the cell. What changes is what cancels the polarisation's bound charge.", "A free film of a compound in the phase polar orthorhombic (Pca2₁) with (011) faces, 8 layers of cations thick, at its crystal's own lattice, with 2 × (H2O taken up) on each face of the cell, with 1 × (H⁺ taken off on the polarisation's positive face and H⁺ added on its negative one) in the cell. What changes is the compound."], "method": "Plane-wave PAW DFT in VASP 6.6.1, with static nuclei and a 600 eV cutoff, on a neutral periodic film of Zr16O36H8 with 14 Å of vacuum and a dipole correction. It was cut from the crystal's r²SCAN+rVV10 structure (indexed on a cell of 5.273, 5.062 and 5.085 Å at 90.0°, 90.0° and 90.0°), with a face of 5.273 × 7.175 Å at 90.0°. Energies are on a 2×1 k-mesh that is shifted off Γ. Levels are on a 2×2 one with Γ, which can miss a band's edge, and so are HSE06's energies, as differences from r²SCAN+rVV10's. One-shot HSE06 is HSE06's energy and levels on r²SCAN+rVV10's orbitals, without self-consistency. There is no vibrational energy, substrate or electrode. The learned potential PET-MAD, with an electrostatic term of ours, relaxed 1086 arrangements of a face on 1 cut of the crystal, with the inside held, and then 48 whole films. With its steps, r²SCAN+rVV10 relaxed 3 structures, and this is the lowest that keeps the phase. The others ended +0.02 and +0.04 eV from it. No larger cell was searched, and no other phase unless the film fell into it. Every atom was free, with no symmetry. The other functionals' values are single points on that structure and on its crystal's. By our own marks, a film keeps its phase if at most a twentieth of its middle layers' bonds break, as few are new, and as vectors they lie within 0.35 Å of the crystal's on average. A bond that moves by over 1.2 Å counts as broken.", "known_errors": ["We have no measured energy for this sort of ending.", "The crystals' ionisation energies in HSE06, one-shot or self-consistent, against 9 from photoemission on oxides and GaN: 7% off on average (our mark is 10%), and 3 are too large in size; the changes between them are 71% off (mark 50%), and 24 of 27 go the right way. This missed our marks.", "A search with twice the effort, from another seed, found a lower form, by over 0.02 J/m², in 3 of 34 films with an ending or moved ions that keep their phase. The largest gain was 0.09 J/m², or 8% of their mean surface energy.", "The records give the forms so found, but a film with no such start may have missed as much.", "With hydrogen on the faces, the levels depend on which of several nearly tied arrangements is lowest. In 33 of our first 94 watered films with several forms, those within 0.1 eV of each other differed by over 0.5 eV in the vacuum's step, and by up to 1.9 eV, or 30% of an ionisation energy.", "In PBEsol, Quantum ESPRESSO's energies for each area differ from VASP's by 1.1% on average, in 82 of our bare films.", "On average over the 319 of our bare ZrO2 films that had both, one-shot HSE06 differs from self-consistent HSE06 by 0.2% in the energy for each area, +0.05 eV (+0.6%) in the ionisation energy and +0.12 eV (+2.4%) in the gap."], "doubts": ["Some of these results are doubtful; see the notes after them."], "thickness_at_the_crystal's_density_nm": 1.43, "r²SCAN+rVV10_phase": "Of the 81 bonds that its middle has as cut, it has broken 0, and it has made 0 new. As vectors they lie 0.06 Å from the crystal's. The coordination there is 6.7. So it keeps its phase.", "energies": {"about": "The film's energy over that of its crystal and the gases, for the area of its two faces, so it's their mean. The cell takes up 4 H2O, as free molecules at 0 K.", "surface_energy_J_per_m2": {"r²SCAN+rVV10": 0.388, "r²SCAN": 0.257, "PBEsol": 0.208, "LDA": 0.15, "one-shot HSE06": 0.257, "spread_as_percent_of_the_main_value": 61}, "the_compound's_usual_phase": "monoclinic (P2₁/c)", "the_film's_energy_over_that_phase's_crystal_and_the_gases_meV_per_cation": {"r²SCAN+rVV10": 149.4, "r²SCAN": 125.9, "PBEsol": 113.8, "LDA": 84.4, "one-shot HSE06": 138.2}, "its_own_crystal's_part_of_that_meV_per_cation": {"r²SCAN+rVV10": 34.8, "r²SCAN": 50.0, "PBEsol": 52.3, "LDA": 40.1, "one-shot HSE06": 62.4}, "coverage": "5.29 × (H2O taken up) per nm²", "energy_of_the_change_from_the_bare_film_eV": {"for": "the whole cell", "r²SCAN+rVV10": -7.315, "r²SCAN": -6.767, "PBEsol": -6.445, "LDA": -7.801, "one-shot HSE06": -6.189, "methods_agree_on_the_sign": "yes"}}, "r²SCAN+rVV10_stress": {"about": "The film's stress beyond its crystal's, as the mean of its two faces. It's positive where a face would shrink, and x is along the cell's first axis.", "surface_stress_N_per_m": {"xx": -0.63, "yy": 1.46, "xy": 0.17}}, "r²SCAN+rVV10_polarisation": {"the_crystal's_bound_charge_by_formal_charges": "0.91 e on each face of the cell (39 μC/cm²), positive on the bottom", "opposite_charge_of_the_moved_ions_e": 1, "cations'_mean_shift_against_the_anions_along_x_y_and_the_normal_A": {"in_the_crystal": [0.0, 0.205, -0.204], "in_the_film's_middle": [-0.001, 0.208, -0.217]}, "about_that_shift": "The film's is the crystal's, plus the mean change in each middle cation's offset from the centre of the 8 anions that are its nearest in the unstrained crystal.", "that_shift_in_the_middle_along_the_crystal's_as_percent_of_it": 104}, "levels_eV": {"the_top's_vacuum_over_the_bottom's": {"r²SCAN+rVV10": -1.12, "r²SCAN": -1.13, "PBEsol": -1.02, "LDA": -1.0}, "about_the_edges": "Against the vacuum beside each face. The film's own edges are its last filled and first empty levels, wherever in the film they lie. The crystal's edges are those of the bulk, placed by the mean potential at the middle layers' cations, so they leave out surface states and confinement.", "the_film's_own_edges": {"r²SCAN+rVV10": {"top": {"ionisation_energy": 5.99, "electron_affinity": 1.71}, "bottom": {"ionisation_energy": 7.12, "electron_affinity": 2.84}, "gap": 4.28}, "one-shot HSE06": {"top": {"ionisation_energy": 6.77, "electron_affinity": 1.23}, "bottom": {"ionisation_energy": 7.9, "electron_affinity": 2.37}, "gap": 5.54}}, "the_crystal's_edges": {"r²SCAN+rVV10": {"top": {"ionisation_energy": 6.18, "electron_affinity": 1.79}, "bottom": {"ionisation_energy": 7.31, "electron_affinity": 2.92}, "gap": 4.38}, "one-shot HSE06": {"top": {"ionisation_energy": 6.92, "electron_affinity": 1.31}, "bottom": {"ionisation_energy": 8.05, "electron_affinity": 2.45}, "gap": 5.61}}, "change_in_the_crystal's_ionisation_energy_from_the_bare_film_as_the_faces'_mean": {"r²SCAN+rVV10": 0.55, "one-shot HSE06": 0.55, "methods_agree_on_the_sign": "yes"}}, "r²SCAN+rVV10_structure": {"about": "Coordinations are Hoppe's effective ones, with their weighted bond lengths. An anion's charge is Bader's, with its hydrogens'. A face's anions are those down to 1.2 Å under its outer layer of cations.", "space_group_within_0.05_A": "P1", "its_cut_leaves_two_like_faces": false, "the_crystal": {"coordination": 6.8, "bond_A": 2.148, "bader_charge_e": 2.68, "anions": ["4 O on 3 cations at 2.12 Å, -1.33 e", "4 O on 4 cations at 2.19 Å, -1.35 e"]}, "layers_of_cations_from_the_top": {"coordination": [6.2, 6.7, 6.7, 6.7, 6.7, 6.7, 6.8, 5.6], "bond_A": [2.121, 2.144, 2.15, 2.147, 2.148, 2.148, 2.152, 2.088], "bader_charge_e": [2.66, 2.68, 2.68, 2.68, 2.68, 2.68, 2.68, 2.65]}, "spacings_between_them_A": [1.712, 1.813, 1.787, 1.801, 1.78, 1.85, 1.686], "their_changes_from_the_crystal's_percent": [-4.6, 1.1, -0.4, 0.4, -0.8, 3.2, -6.0], "each_face's_anions_and_any_foreign_ones_inside": {"top": ["3 O on 3 cations at 2.10 Å, -1.30 e", "1 OH on 1 cation at 2.08 Å, -0.69 e", "2 OH on 2 cations at 2.26 Å, -0.73 e", "1 OH2 on 1 cation at 2.33 Å, +0.02 e"], "bottom": ["3 O on 3 cations at 2.11 Å, -1.31 e", "2 OH on 1 cation at 1.96 Å, -0.64 e", "1 OH on 2 cations at 2.19 Å, -0.71 e"]}, "cell_A": [[5.273, 0.0, 0.0], [0.0, 7.175, 0.0], [0.0, 0.0, 31.8]], "fractional_positions": {"H": "0.5365 0.1753 0.7805; 0.8041 0.6593 0.7687; 0.6244 0.4872 0.7667; 0.8203 0.9904 0.7285; 0.1841 0.9365 0.7207; 0.5445 0.6359 0.2835; 0.0284 0.7943 0.2406; 0.9948 0.4617 0.2195", "O": "0.6279 0.6272 0.7648; 0.6138 0.2537 0.7596; 0.3679 0.9587 0.7211; 0.8630 0.8968 0.7077; 0.2705 0.4968 0.7045; 0.7416 0.4555 0.6910; 0.1308 0.2098 0.6637; 0.2288 0.7552 0.6493; 0.6329 0.1378 0.6469; 0.7352 0.7241 0.6397; 0.3688 0.4671 0.6082; 0.8679 0.3959 0.5923; 0.2648 0.0056 0.5913; 0.7650 0.9669 0.5814; 0.1316 0.7177 0.5512; 0.6313 0.6463 0.5355; 0.2329 0.2582 0.5351; 0.7327 0.2206 0.5261; 0.3703 0.9680 0.4954; 0.2678 0.5098 0.4785; 0.8682 0.8979 0.4785; 0.7655 0.4715 0.4702; 0.1255 0.2183 0.4401; 0.6255 0.1465 0.4218; 0.2314 0.7632 0.4218; 0.7304 0.7228 0.4134; 0.3560 0.4714 0.3805; 0.8608 0.3988 0.3687; 0.2542 0.0184 0.3656; 0.7488 0.9683 0.3550; 0.1433 0.7278 0.3242; 0.6318 0.6260 0.3100; 0.2517 0.2579 0.3069; 0.7583 0.2321 0.3004; 0.0199 0.9230 0.2503; 0.0156 0.5332 0.2447", "Zr": "0.4658 0.2478 0.6990; 0.5275 0.7043 0.6956; 0.0257 0.4912 0.6479; 0.9669 0.9787 0.6390; 0.4658 0.7440 0.5884; 0.5306 0.2311 0.5844; 0.0312 0.9985 0.5315; 0.9687 0.4796 0.5289; 0.4687 0.2473 0.4752; 0.5308 0.7318 0.4720; 0.0293 0.5005 0.4204; 0.9591 0.9871 0.4149; 0.4542 0.7549 0.3641; 0.5328 0.2385 0.3547; 0.0214 0.0201 0.3070; 0.9969 0.4733 0.3058"}}, "notes_on_the_results": {"doubts": ["The bare film that its change counts from is only metastable, 0.37 J/m² over one that has left the phase, in r²SCAN+rVV10."]}, "run_times": ["a crystal's r²SCAN+rVV10 relaxation in VASP, with steps from PET-MAD, 2 runs (12 atoms): 274 to 1,361 s each on 16 vCPUs (AMD EPYC).", "a search of the faces with the learned potential PET-MAD, 5 runs (48 to 60 atoms): 338 to 840 s each on 16 vCPUs (AMD EPYC, Intel Xeon).", "a film's r²SCAN+rVV10 relaxation in VASP, with steps from PET-MAD, 9 runs (48 to 60 atoms): 545 to 2,291 s each on 16 vCPUs (AMD EPYC, Intel Xeon).", "relaxations with the learned potential PET-MAD, 2 runs (48 to 60 atoms): 32 to 53 s each on 8 vCPUs (Intel Xeon).", "a film's single points in VASP, in r²SCAN+rVV10, r²SCAN, PBEsol and the LDA, with Bader's charges by critic2, 2 runs (48 to 60 atoms): 622 to 1,097 s each on 16 vCPUs (Intel Xeon).", "a film's one-shot HSE06 single point in VASP, after one in r²SCAN+rVV10, 2 runs (48 to 60 atoms): 748 to 978 s each on 16 vCPUs (AMD EPYC).", "a crystal's single points in VASP, in r²SCAN+rVV10, r²SCAN, PBEsol and the LDA, with Bader's charges by critic2 (12 atoms): 174 s on 8 vCPUs (AMD EPYC).", "a crystal's one-shot HSE06 single point in VASP, after one in r²SCAN+rVV10, 3 runs (12 atoms): 171 to 197 s each on 8 vCPUs (AMD EPYC).", "a crystal's single points in VASP, in r²SCAN+rVV10, r²SCAN, PBEsol and the LDA, with Bader's charges by critic2, 2 runs (12 atoms): 179 to 240 s each on 16 vCPUs (AMD EPYC).", "a film's HSE06 single point in VASP, after one in r²SCAN+rVV10 (48 atoms): 6,086 s on 32 vCPUs (AMD EPYC).", "a crystal's HSE06 single point in VASP, after one in r²SCAN+rVV10 (12 atoms): 850 s on 32 vCPUs (AMD EPYC).", "a molecule's r²SCAN+rVV10 relaxation in VASP, and its single points in the other functionals (3 atoms): 457 s on 16 vCPUs (AMD EPYC)."]}